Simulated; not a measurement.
{"material": "amorphous Y₃₉Ta₃₆Ti₂₅ oxide", "nominal_atomic_percent": {"O": 66.5, "Ta": 12.06, "Ti": 8.38, "Y": 13.07}, "how_its_cells_were_made": "The learned potential PET-MAD-S 1.6 cooled 6 melts of about 100 atoms (starting temperature 4000 to 4500 K) at 88 to 290 K/ps, with its pressure corrected to DFT's, to 45% of their starting temperature, and then to 300 K in a few ps. VASP, in r²SCAN+rVV10 without spin, then relaxed each glass's atoms and volume at 0 K. Springs kept the hot anions from pairing. So fast a quench leaves more disorder than a real glass has, and the composition may really crystallise or unmix.", "cell": "Number 2 of 6. One cell's values scatter about the glass's.", "atoms_in_the_cell": {"O": 66, "Ta": 12, "Ti": 9, "Y": 12}, "structure": {"method": "A learned potential's quench, last relaxed in r²SCAN+rVV10 by our DFT code.", "cubic_cell_side_angstrom": 10.725, "positions_angstrom": {"O": [[9.04, 5.33, 2.05], [2.44, 3.65, 4.52], [8.51, 6.41, 5.68], [9.56, 7.6, 7.74], [3.46, 1.38, 9.17], [1.92, 1.05, 5.64], [5.53, 10.54, 9.09], [9.61, 2.75, 9.89], [3.47, 0.87, 3.33], [5.22, 7.33, 2.22], [7.56, 3.07, 2.04], [6.13, 3.78, 6.79], [8.23, 3.82, 4.22], [6.54, 7.06, 7.68], [9.91, 10.21, 1.14], [10.37, 5.13, 10.64], [10.64, 6.67, 3.74], [8.52, 4.93, 8.21], [7.58, 4.41, 10.64], [0.9, 10.54, 3.34], [2.33, 5.89, 5.98], [3.07, 4.18, 1.74], [5.7, 0.19, 5.43], [7.19, 6.12, 3.54], [4.29, 1.9, 6.38], [4.86, 5.31, 3.92], [0.99, 8.42, 2.03], [5.67, 4.66, 1.69], [9.91, 2.3, 1.78], [10.46, 4.62, 5.3], [7.24, 8.47, 5.04], [9.33, 9.83, 4.37], [5.26, 3.49, 9.76], [3.33, 9.43, 4.73], [2.54, 5.04, 9.76], [2.99, 6.83, 0.76], [7.73, 0.54, 2.78], [4.07, 5.84, 7.94], [3.0, 10.31, 7.5], [1.68, 10.1, 9.86], [7.25, 1.37, 10.54], [0.69, 4.4, 2.72], [9.35, 10.24, 9.37], [4.01, 9.93, 0.68], [7.81, 1.4, 5.12], [7.45, 1.66, 7.77], [1.65, 7.22, 8.16], [10.04, 0.71, 6.76], [3.87, 8.36, 8.94], [1.8, 1.75, 0.89], [5.96, 9.48, 3.23], [8.88, 8.09, 1.83], [4.84, 7.39, 5.39], [10.56, 7.78, 10.14], [0.87, 9.19, 6.11], [5.4, 6.32, 10.33], [5.71, 2.91, 4.42], [10.31, 1.83, 4.26], [4.99, 1.92, 1.15], [7.29, 9.4, 10.6], [8.23, 6.95, 10.06], [0.9, 1.78, 8.38], [7.65, 9.68, 7.38], [2.5, 6.4, 3.27], [0.23, 4.79, 8.11], [2.61, 3.54, 7.34]], "Ta": [[7.26, 10.33, 4.41], [9.13, 5.58, 4.16], [7.86, 7.85, 6.81], [2.02, 5.35, 7.93], [7.37, 0.1, 8.95], [2.55, 1.59, 7.49], [3.95, 5.74, 2.17], [9.68, 6.14, 9.08], [0.17, 0.02, 5.3], [1.34, 5.17, 4.38], [9.17, 3.79, 0.78], [3.57, 10.14, 9.55]], "Ti": [[6.28, 2.9, 0.4], [9.04, 8.79, 0.07], [10.25, 9.28, 2.63], [6.43, 4.19, 3.39], [6.28, 2.05, 6.19], [8.71, 2.1, 3.44], [3.79, 0.43, 4.99], [3.8, 6.67, 9.76], [5.86, 7.51, 4.0]], "Y": [[0.73, 6.35, 1.47], [0.38, 9.17, 8.3], [3.27, 3.03, 10.67], [3.17, 8.12, 6.58], [7.13, 6.44, 1.16], [4.19, 4.28, 5.8], [2.8, 9.5, 2.56], [6.34, 5.06, 8.64], [9.67, 2.87, 7.71], [6.07, 10.66, 1.25], [1.48, 2.25, 2.96], [0.12, 1.03, 10.56]]}}, "density": {"method": "The volume that VASP's r²SCAN+rVV10 gave after the learned potential's quench.", "known_error": "It was 4% from the measured density (root mean square) in 45 oxide glasses and dense films.", "g_per_cm3": 6.36}, "thermal_conductivity": {"method": "Calculated by the harmonic theory of Allen and Feldman, in r²SCAN+rVV10 without spin, by our plane-wave PAW DFT code. That relaxed the cell's atoms again at its volume, to 0.003 eV/Å, and found its force constants by perturbation theory, at 500 eV and Γ. They were interpolated to 4×4×4 wavevectors, with the long-ranged forces of the Born charges. A mode's diffusivity sums its couplings to the others by the heat flux, and we gave that sum's delta function a Gaussian's standard deviation of 1.1 meV, which is four spacings of the lower half of the modes. The modes have Bose–Einstein statistics, and the structure is frozen at every temperature. Anharmonicity, the long free paths of sound waves, any electrons' heat and a film's interfaces are left out.", "known_error": "It usually reads low, and it failed its check on films. For about 55 bulk oxide glasses at room temperature, it gave a median 0.8 of the measured value, and 0.65 to 1.1 for eight in ten. About a quarter of those were measured as diffusivities, which we multiplied by our own heat capacities. For 19 oxide and nitride films the median was 0.8 too, but that range was 0.5 to 1.6, and it predicted the changes between one laboratory's films no better than assuming none. In–Zn and In–Ga–Zn oxides read 0.45 to 0.75, and no oxide of Hf or Zr could be checked. Other temperatures are nearly unchecked, and the cold values can be much lower still, as Si₃N₄'s was at 100 K.", "cautions": ["Some of these results are doubtful; see the notes after them."], "at_300_k_w_per_m_k": 0.87, "along_x_y_and_z_at_300_k_w_per_m_k": [0.868, 0.844, 0.896], "by_temperature_w_per_m_k": {"100 K": 0.424, "150 K": 0.594, "200 K": 0.718, "250 K": 0.807, "300 K": 0.87, "400 K": 0.948, "500 K": 0.992, "600 K": 1.02}, "notes_on_the_results": {"cautions": ["In this cell, some interpolated modes away from Γ are imaginary, and are left out."]}}, "dielectric_response": {"method": "Perturbation theory in r²SCAN+rVV10 by our DFT code, on a shifted 2×2×2 mesh, with the ions' part from the harmonic modes at Γ. One soft mode can dominate that part in a cell.", "known_error": "These weren't themselves checked against measurements. In 356 oxide cells both constants were a median 2% above those of a method in VASP, whose static constant erred by about 25% against measured oxides. That one was 1.6 to 1.8 times too high for five of nine films with much La or Zr, and only 0.4 to 0.6 of the four highest measured constants, those of Nb₂O₅, SrTa₂O₆, LaLuO₃ and a bismuth borate.", "electronic_dielectric_constant": 4.57, "static_dielectric_constant": 25.2, "mean_born_charges_e": {"O": -2.48, "Ta": 6.14, "Ti": 4.51, "Y": 4.1}}, "notes_on_the_results": {"remarks": ["1 of the 6 melts showed Bragg peaks at first, and ended amorphous only when cooled again, faster."]}, "run_times": ["r²SCAN+rVV10 relaxation, perturbation theory with a field and Allen–Feldman sums in our DFT code (99 atoms): 557 s on 16 vCPUs (AMD EPYC)."]}